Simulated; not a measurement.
{"formula": "NaBa2AgH6", "space_group": "Fm-3m", "property": "spin–orbit splittings at the band edges", "method": {"name": "r²SCAN with spin–orbit coupling", "program": "dft", "known_error": "In our tests on 11 semiconductors with no atom heavier than tellurium, r²SCAN's split-off energies were typically 5% under the measured ones (in Carrier and Wei, arXiv:cond-mat/0403409), while its gaps are usually too narrow, and its spin splittings have had only one test against measurement (Sakano et al., arXiv:1205.3005)."}, "notes": ["The bands, and so the gap, were made self-consistent with spin–orbit coupling, with no atom moved.", "The crystal has an inversion, which with time reversal keeps every level twofold, so no band's spins are split.", "The remaining notes are on the crystal's structure and ground state.", "The gap in r²SCAN is typically 20 to 30% too narrow, by our tests."], "values": {"r²SCAN_gap_without_the_coupling_eV": 1.41, "r²SCAN_gap_with_the_coupling_eV": 1.41, "valence_top_at": "X", "conduction_bottom_at": "X", "valence_spin_splitting_meV": 0, "valence_spin_splitting_coefficient_α_eV_Å": 0, "conduction_spin_splitting_meV": 0, "conduction_spin_splitting_coefficient_α_eV_Å": 0}, "structure": {"cell": {"a": 8.369}, "sites": [["Na", "4a", 0, 0, 0], ["Ba", "8c", 0.25, 0.25, 0.25], ["Ag", "4b", 0.5, 0.5, 0.5], ["H", "24e", 0.26, 0, 0]], "relaxed_in": "r²SCAN", "starting_structure": "a calculated one from the Alexandria database"}, "ground_state": {"method": "r²SCAN", "program": "dft", "energy_above_hull_meV_per_atom": 48, "magnetic_order": "none"}, "notes_on_the_results": {"notes": ["Without the coupling, neither edge is a threefold level that lies clear of the other bands, so no split-off energy is given."]}, "run_times": {"this_property": ["r²SCAN+SOC single point with band energies (10 atoms, 4×4×4 k-mesh, with a search for the band edges over many further k-points): 3 s on 16 vCPUs (AMD EPYC)."]}}